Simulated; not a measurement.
{"conductor": "Co (hcp)", "space_group": "P6_3/mmc (194)", "shape": "a free-standing wire along [2-1-10]", "atoms_in_the_bare_cut's_repeat": "Co4", "nominal_diameter_nm_at_PBEsol's_lattice": 0.46, "series": ["The wires of Co (hcp) along [2-1-10]"], "about": "The ballistic conductance counts the channels that are open along the current, with the atoms at rest. It's the most that this perfect periodic structure could pass, with ideal contacts, and isn't a resistivity: a real line conducts far less once it's longer than a mean free path, and roughness can scatter its surface's states most.", "method": "Plane-wave PAW DFT in VASP, in PBEsol, r²SCAN and RPBE, at 450 eV, with the datasets Co, about 11 Å of vacuum and no dipole correction. The structure is PBEsol's, and in r²SCAN and RPBE it's scaled evenly to that method's own bulk volume, without being relaxed again. The self-consistent run, which gives the work function, has a Gaussian smearing of 0.06 eV, and k-points that span 60 Å or more. In its fixed potential we took the bands and their slopes at 104 k-points in PBEsol, on a mesh that is 4 times as fine near the Fermi level. Our own script then continued each level linearly across its cell of that mesh, found the chemical potential at 300 K, and averaged the number of open channels over the electrons' energies. The bulk's values are calculated likewise, along the same direction. The nominal diameter and cross-section are those of a cylinder that holds the conductor's atoms at the bulk's mean volume for an atom. The excess energy is at 0 K, over as much of the bulk crystal as its atoms make. 1 fΩ m² is 10⁻¹⁵ Ω m², and one quantum is 77.5 µS.", "structure_found_by": "Of the round cuts of about this diameter through the crystal, we took the one that breaks the fewest bonds for its girth, by a count of bonds and not by DFT. It keeps PBEsol's bulk lattice along its axis, in the shortest repeat. PBEsol relaxed all its atoms, both as cut and from a shaken start with no symmetry. The shaken one ended no lower, to within 4 meV, so PBEsol then relaxed the other. Longer repeats and other packings weren't searched, so it needn't be the lowest form, and a real wire might reconstruct or break up. PBEsol's relaxation has 0.1 eV of smearing, and k-points that span 40 Å or more. With those it also tried a start with parallel moments and one with mixed signs. As in the bulk, it was relaxed with moments, and the lowest state was kept. The other methods start from its moments. Each method's final run also started from larger moments, whose state is taken, with no further relaxation, if it's over 3 meV lower. PBEsol was also searched again with its final run's settings, from parallel and mixed moments, and the lowest settled state is taken if it's over 3 meV lower, in that method alone and with no further relaxation. Another magnetic order may be lower still.", "tests": "Our sums gave free electrons' exact conductance within 1% in one, two and three dimensions, but they can miscount at a node or a small gap, usually upwards, unless the mesh there is very fine. Several metals' bulk conductances are within about 1% of those that a second code, our DFT code, gave by another method, and CoSi's and CuAl2's within 3%. A finer mesh moved most tested bulks' by at most about 1%. In six wires, of Cu, Ru, Mo, NiAl, CoSi and NbAs, a cutoff of 600 eV, 5 Å more vacuum or denser k-points in the self-consistent run moved r²SCAN's conductance by at most 1.3%, its excess energy by 0.2% and its work function by 0.09 eV (2%). Two other settings matter more. ", "lab_check": "The conductance hasn't been checked against measurements. The work functions missed our check, on 24 clean faces of ten elements, in films of 1.5 nm or more, against Derry, Kern and Worth's recommended values (as arXiv:1902.07811 quotes them). On average r²SCAN's were 0.28 eV (5.9%) off, PBEsol's 0.20 eV (4.2%) and RPBE's 0.41 eV (8.7%), mostly too low, where our mark was 5%. Their changes between faces were 38 to 43% off, against a mark of 35%, though about 89% had the right sign.", "results": {"PBEsol": {"ballistic_conductance_along": {"[2-1-10]": {"in_quanta_of_2e2_over_h": 4.36, "per_area_of_the_cross_section_per_fOhm_m2": 2.01, "the_bulk's_per_fOhm_m2": 1.12, "over_the_bulk's": 1.8, "quanta_with_the_chemical_potential_shifted_by_eV": {"-0.2": 3.58, "-0.1": 4.01, "+0.1": 3.91, "+0.2": 3.05}, "percent_in_the_up_spin": 34, "conductivity_over_the_bulk's_if_all_states_had_one_lifetime": 1.83}}, "density_of_states_at_the_chemical_potential_per_eV_and_atom_of_the_conductor": 1.51, "the_bulk's_density_of_states": 0.832, "work_function_eV": 4.37, "excess_energy_eV_per_atom": 1.677, "excess_energy_per_nominal_surface_J_m2": 3.01, "moments_in_the_atoms'_spheres_muB": {"least": 1.8, "most": 1.83, "sum": 7.26}}, "r²SCAN": {"lengths_scaled_by": 1.0093, "ballistic_conductance_along": {"[2-1-10]": {"in_quanta_of_2e2_over_h": 3.96, "per_area_of_the_cross_section_per_fOhm_m2": 1.79, "the_bulk's_per_fOhm_m2": 1.06, "over_the_bulk's": 1.69, "quanta_with_the_chemical_potential_shifted_by_eV": {"-0.2": 2.98, "-0.1": 3.3, "+0.1": 3.94, "+0.2": 3.62}, "percent_in_the_up_spin": 38, "conductivity_over_the_bulk's_if_all_states_had_one_lifetime": 1.78}}, "density_of_states_at_the_chemical_potential_per_eV_and_atom_of_the_conductor": 0.971, "the_bulk's_density_of_states": 0.786, "work_function_eV": 4.15, "excess_energy_eV_per_atom": 1.53, "excess_energy_per_nominal_surface_J_m2": 2.7, "moments_in_the_atoms'_spheres_muB": {"least": 1.98, "most": 1.99, "sum": 7.94}}, "RPBE": {"lengths_scaled_by": 1.0247, "ballistic_conductance_along": {"[2-1-10]": {"in_quanta_of_2e2_over_h": 4.36, "per_area_of_the_cross_section_per_fOhm_m2": 1.91, "the_bulk's_per_fOhm_m2": 1.07, "over_the_bulk's": 1.79, "quanta_with_the_chemical_potential_shifted_by_eV": {"-0.2": 3.36, "-0.1": 3.63, "+0.1": 3.95, "+0.2": 3.12}, "percent_in_the_up_spin": 34, "conductivity_over_the_bulk's_if_all_states_had_one_lifetime": 1.75}}, "density_of_states_at_the_chemical_potential_per_eV_and_atom_of_the_conductor": 1.61, "the_bulk's_density_of_states": 0.903, "work_function_eV": 4.07, "excess_energy_eV_per_atom": 1.308, "excess_energy_per_nominal_surface_J_m2": 2.24, "moments_in_the_atoms'_spheres_muB": {"least": 1.85, "most": 1.87, "sum": 7.44}}}, "agreement_on_the_conductance_per_area": {"[2-1-10]": {"range_across_methods_as_percent_of_their_mean": 11, "it_is": "above the bulk's in every method"}}, "inside_the_wire": {"about": "In PBEsol. The shares of the conductance along [2-1-10] weigh each state by its projections on the atoms' spheres, which favour d orbitals.", "a_bond_joins_atoms_of_the_ideal_cut_within_A": 2.92, "percent_of_the_bulk's_bonds_lost": 46, "mean_change_in_a_bond's_length_percent": -3.6, "widest_distance_across_between_nuclei_A": 3.2, "percent_of_atoms_that_lost_a_bond": 100, "percent_of_the_conductance_on_those": 100}, "structure_in_PBEsol": {"repeat_A": [[2.454, 0.0, 0.0]], "currents'_directions": {"[2-1-10]": [1.0, 0.0, 0.0]}, "atoms_A": [["Co", 1.227, 2.96, 7.224], ["Co", 1.227, 4.29, 5.334], ["Co", 0.0, 2.326, 5.363], ["Co", 0.0, 4.924, 7.194]], "their_moments_muB": [1.81, 1.81, 1.77, 1.77]}, "run_times": ["PBEsol relaxation of a bulk crystal, in VASP, 2 runs (2 atoms): 19 to 57 s each on 16 vCPUs (AMD EPYC).", "PBEsol bands of a bulk crystal, in VASP (2 atoms): 169 s on 16 vCPUs (AMD EPYC).", "r²SCAN relaxation of a bulk crystal, in VASP, 2 runs (2 atoms): 47 to 175 s each on 16 vCPUs (AMD EPYC).", "r²SCAN bands of a bulk crystal, in VASP (2 atoms): 511 s on 16 vCPUs (AMD EPYC).", "RPBE relaxation of a bulk crystal, in VASP, 2 runs (2 atoms): 31 to 58 s each on 16 vCPUs (AMD EPYC).", "RPBE bands of a bulk crystal, in VASP (2 atoms): 154 s on 16 vCPUs (AMD EPYC).", "PBEsol relaxation of a wire, in VASP, 3 runs (4 atoms): 67 to 101 s each on 16 vCPUs (Intel Xeon).", "PBEsol single point of a wire, in VASP, 5 runs (4 atoms): 40 to 76 s each on 16 vCPUs (AMD EPYC).", "PBEsol bands of a wire, in VASP (4 atoms): 151 s on 16 vCPUs (AMD EPYC).", "PBEsol single point of a bulk crystal, in VASP (2 atoms): 246 s on 16 vCPUs (AMD EPYC).", "r²SCAN bands of a wire, in VASP (4 atoms): 647 s on 16 vCPUs (Intel Xeon).", "r²SCAN single point of a wire, in VASP (4 atoms): 361 s on 16 vCPUs (AMD EPYC).", "r²SCAN single point of a bulk crystal, in VASP (2 atoms): 517 s on 16 vCPUs (AMD EPYC).", "RPBE bands of a wire, in VASP (4 atoms): 190 s on 16 vCPUs (AMD EPYC).", "RPBE single point of a wire, in VASP (4 atoms): 68 s on 16 vCPUs (Intel Xeon).", "RPBE single point of a bulk crystal, in VASP (2 atoms): 215 s on 16 vCPUs (Intel Xeon)."]}